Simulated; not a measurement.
{"title": "Selective deposition: MoCl₅ [molybdenum pentachloride] on a layer of the inhibitor Et₂S [diethyl sulfide] on bare W(110)", "layer": {"each_molecule_binds_by": "Et₂S → C₂H₅S* + C₂H₅*", "molecules_in_the_full_cell": 4, "molecules_per_nm2": 2.7, "note": "The layer is taken as given here, whether or not it would form and last at a process's temperature."}, "notation": "A star marks what is bound to the surface, and an inhibitor's group is written as its formula in square brackets.", "series": [{"series": "Selective deposition: MoCl₅ [molybdenum pentachloride] on a layer of Et₂S [diethyl sulfide] on each surface", "what_changes": "the surface"}, {"series": "Selective deposition: each precursor on a layer of Et₂S [diethyl sulfide] on bare W(110)", "what_changes": "the precursor"}, {"series": "Selective deposition: MoCl₅ [molybdenum pentachloride] on a layer of each inhibitor on bare W(110)", "what_changes": "the inhibitor"}], "method": {"slab": "The slab was cut from the bulk crystal, with 4 atomic layers. The lowest 2 are held at the bulk's places. Its pattern was then repeated in a wider cell. Learned potentials proposed the layer's packing. For this record DFT relaxed all but the 42 held atoms of the slab's 144 (W₈₄C₁₆H₄₀S₄), in a periodic cell of 12.94 by 12.94 Å at 118° (1.48 nm²) that is 27.5 Å high. Those atoms and that height are the full layer's.", "dft": "Plane-wave PAW DFT, with a cutoff of 510 eV (around which the plane waves fade out), a 2×2 mesh of k-points shifted from Γ by 0.5 and 0.5 of a step, Gaussian smearing of 0.2 eV and a dipole correction. Each gas is one molecule in a box, at the same cutoff. Structures were converged on r²SCAN+rVV10's own forces, to 0.05 eV/Å, or at worst 0.1, unless a doubt says otherwise, by our optimiser, in which a learned potential only chooses the next point. Each energy is then a single point with a search for lower electronic states, magnetic ones included. The values in optB88-vdW and rev-vdW-DF2 are such single points on r²SCAN+rVV10's structures, and not those methods' own minima or saddles.", "search": "The structures were proposed by the potential PET-MAD (PET-MAD-S 1.6, learned from r²SCAN without spin), with D3(BJ) added. For binding, the whole precursor was dropped on the layer from up to 32 starts, and the lowest were briefly annealed with the layer. A reaction's own start counts as bound too, unless the potential's way in to it has a hump that would hinder it. A lower start behind such a hump is noted, or listed as a reaction if it binds by over 1.8 eV. Each search's energies count from the lowest, in DFT, of a few forms of the layer alone, among them any lower one that it had itself made. These reactions were searched, unless a note says otherwise: the sort that is fastest on the clean face and up to two others, at the roomiest places that the layer leaves, and the likeliest of a few sorts of attack on the inhibitor. For each, the precursor was lowered into the layer from up to 32 starts, held with its bonds half made, and annealed. The lowest structures were climbed to saddles, or scanned along those bonds. Where the top was low, the precursor was also drawn back out by stages, to look for a higher point on its way in. DFT then converged the best path's top and its products, but didn't follow the path between them. A saddle has a negative curvature in DFT along the reacting bonds, and may have soft unstable motions besides. Where none was reached, the top is a structure that springs held, without the springs' energy, which can lie above or below the true saddle. Where the way in has a top too, the values are for the one whose free energy at 500 K is estimated to be higher, and each rate takes whichever is higher by its own method and temperature. A second learned potential also annealed some of the best structures, and its structure is used where DFT found that clearly lower. A lower pose or path, or another reaction altogether, may exist.", "warnings": "The optimiser's points go through the program's interface for dynamics, which can warn of a trajectory's energy whenever the search jumps to an unrelated structure. A real change of electronic state at a given structure shows against its single point, and is then listed as a doubt.", "states": "All of these are r²SCAN+rVV10's, unless a key names another method. An atom's number is its place in the cell, and a bonded neighbour is any atom within about 1.3 times the sum of the covalent radii, which at a saddle can be a mere contact. Energies count from the surface before the step, with any arriving gas far away. Atoms' moments are Hirshfeld's. The dipole is the whole cell's, and is positive where its positive end is on top. The room above a site is the mean distance to the inhibitors' nearest heavy atom from points 1.5, 3 and 4.5 Å above it, each counted up to 6 Å. Positions are those of the precursor and the atoms that hold it, with the vacuum along +z.", "rates": "Rates are by transition-state theory, from each named method's energies on r²SCAN+rVV10's structures, with a value for each temperature. The spread is the range of the methods' logarithms. rev-vdW-DF2 and optB88-vdW are close kin, so their agreement shows little. Gases are ideal, with their translation, rigid rotation, symmetry number and spin. Vibrations from the clean face are r²SCAN+rVV10's harmonic ones for the same sort of state without the inhibitor, so they leave out any entropy that crowding takes. Estimated vibrations come from a rule of ours, which turns a gas's rigid motions into soft vibrations and is fitted to calculated ones, so their prefactors are only typical ones. On 919 calculated states, most of them outside that fit, it misses the free energy's thermal part by 12% on average (about 13-fold in a rate at 280 °C), and by far more with bulky ligands, so it's shifted to match a like calculated state where there is one. Every site is taken to cover 0.2 nm², to match the calculated one, to ignore its neighbours and to trap each molecule that strikes it while it's empty. Desorption follows from that by detailed balance. “At once” marks a constant over kT/h, about 10¹³ s⁻¹, where this theory fails and no spread is given. A reaction's rate is how fast an unreacted site is converted for good, if that were its only reaction. A product can fall back until its by-product leaves, or until a further step uses it up, which is assumed to take a second. Only the time that a site spends unreacted is counted, so a rate can exceed that step's. The rate includes the wait for a molecule, so it can't exceed the collisions, and methods that all reach that limit may still differ on the barrier. Tunnelling, other conformers and a weakly bound molecule's free gliding are left out, so the spread isn't the whole error. These are single steps on an ideal face, and not rates of growth."}, "known_errors": ["This method's transition states missed our check against measurements: r²SCAN+rVV10 put 18 of 19, mostly of small molecules on silicon and metals, lower against the gas than experiments do, and was off by 0.38 eV on average (76% of their mean size, or 3.7 decades in a rate at 250 °C), and rev-vdW-DF2 by 0.30 eV (59%). A second check judged r²SCAN+rVV10's mean errors by pass marks that we fixed beforehand. Its measurements are mostly of small molecules, and its desorptions mostly of weakly bound ones, near 200 K. The 55 free-energy barriers to desorption from metals were 22% off, mostly too high, which passes, but is no better than guessing one value for all (rev-vdW-DF2 was 30% off, mostly too low, and misses). Without Au and Ag r²SCAN+rVV10's error is 32%, which would miss. The 31 on bare oxides and graphite were 18% off, which passes (rev-vdW-DF2 was 29% off, and misses). The 20 prefactors of desorption were 1.5 decades off, mostly too high, which only just passes, but is no better than guessing one value for all. The 16 free-energy barriers to a first reaction on metals were 26% off, mostly too low, which misses (rev-vdW-DF2 was 26% off, mostly too low, and misses). The 14 free-energy barriers to a layer's decomposition on metals were 51% off, mostly too high, which misses, and is no better than guessing one value for all (rev-vdW-DF2 was 50% off, and misses). The worst was four times too high, in a perfect layer that left its fragments no free site, and 3 more layers gave no value. The 10 chances that a precursor reacts at a collision were 4.2 decades off, too high in 8, which misses, and is no better than guessing one value for all (rev-vdW-DF2 was 4.0 decades off, too high in 8, and misses). About half of those references are our estimates from the dose that saturates a face, whereas the calculation is for its best site. The 12 chances that H₂ or CH₄ reacts at a collision with a metal were 1.6 decades off, too high in 12, which passes (rev-vdW-DF2 was 1.0 decades off, too high in 10, and passes). The 43 full layers' densities were 27% off, which misses. On metals the outcome was right for 42 of 43 molecules that react on heating, and 18 of 27 that leave whole, which misses. Another 5 of its slowest cases hadn't ended. No rate was checked for a precursor of Mo, Ru or Hf, on a native oxide, or for any precursor on a layer.", "The layer is one packing in a small periodic cell, on an ideal slab, and a missing molecule repeats in every cell. A real layer has a range of gaps, and boundaries and dirt, and can spread aside to make room. A co-reactant can also change it, as by hydrolysing a silane's remaining ligands. So these numbers don't say whether a real film grows. No barrier in a layer has been checked against a measurement.", "Forty cases on layers were searched again, from another seed and with twice the effort. In r²SCAN+rVV10, 76 bound states moved by 0.06 eV on average (5% of the binding), and three were lower by 0.2 to 0.9 eV. 126 reactions' tops moved by 0.15 eV (13% of their mean distance from the gas's level): 12 were lower by 0.2 to 1.3 eV, and 14 higher by 0.2 to 1.0. So the fastest rate at 250 °C moved over a hundredfold on 17 of 75 faces. Both searches share their potentials and their rules for sites, and can miss the same path.", "Outside the rates, energies are electronic ones, extrapolated to no smearing, with no zero-point, thermal or entropy terms and no spin–orbit coupling. They hold for this slab and coverage, and the slab's size wasn't varied for this case.", "These are calculated steps on ideal slabs, and no forecast of whether or where a film grows, even where the methods agree. A rule that we built on such steps called 22 of 50 published cases of selective deposition rightly (44%), where always saying “no selectivity” gets 25."], "on_the_full_layer": {"the_layer_alone": {"room_above_the_roomiest_site_Å": 2.0, "work_function_eV": 2.77, "dipole_e_Å": 1.87}, "binding": {"doubts": ["Some of these results are doubtful; see the notes after them."], "value": {"quantity": "adsorption energy of the whole precursor, which is negative where it binds", "eV": {"r²SCAN+rVV10": -3.96, "optB88-vdW": -3.55, "rev-vdW-DF2": -3.5}, "agreement": "The slab's 3 methods with dispersion agree on the sign, and span 0.46 eV, or 12% of r²SCAN+rVV10's value."}, "held_by": "bonding of its Mo to the face's W and bonding of its Cl to the face's W", "shortest_distances_Å": {"its Cl to the face's W": 2.46, "its Mo to the face's W": 2.68}, "height_of_its_Mo_above_the_undisturbed_layer's_highest_heavy_atom_Å": -2.1, "bader_charge_of_the_bound_molecule_e": -1.93, "notes_on_the_results": {"doubts": ["The search moved inhibitors by up to 1.8 Å across the face, and the energies include that. No barrier to those moves was calculated, so the layer may block more than this shows."]}}, "reactions": [{"sort": "scission of its Mo–Cl bond", "equation": "MoCl₅ → MoCl₄* + Cl*"}], "not_searched": ["No further reaction was searched, since in the learned potential the precursor reacts freely with the face itself."], "note_on_the_rates": "The bound precursor hardly leaves at these temperatures, so its metal is taken up however slowly it then reacts.", "rates": {"celsius": [250, 400, 550], "gas_pressure_Pa": 10, "log10_collisions_with_a_site_per_second": [4.1, 4.1, 4.0], "the_whole_molecule": {"vibrations": "estimated", "entropy_of_adsorption_J_per_mol_K_at_400_C_and_1_bar": -207, "desorption": {"log10_prefactor_per_second_at_400_C": 18.7, "arrhenius_activation_energy_eV_at_400_C": {"r²SCAN+rVV10": 3.88, "rev-vdW-DF2": 3.42, "optB88-vdW": 3.47}, "log10_rate_constant_per_second": {"r²SCAN+rVV10": [-18.8, -10.4, -5.1], "rev-vdW-DF2": [-14.3, -6.9, -2.3], "optB88-vdW": [-14.7, -7.3, -2.6], "spread": [4.5, 3.5, 2.8]}}, "log10_share_of_sites_taken_if_it_did_not_react": {"r²SCAN+rVV10": [0.0, 0.0, 0.0], "rev-vdW-DF2": [0.0, 0.0, 0.0], "optB88-vdW": [0.0, 0.0, 0.0], "spread": [0.0, 0.0, 0.0]}}, "reactions": [{"equation": "MoCl₅ → MoCl₄* + Cl*"}]}}, "on_the_layer_with_one_molecule_missing": {"the_layer_alone": {"room_above_the_roomiest_site_Å": 3.4, "work_function_eV": 2.73, "dipole_e_Å": 1.9}, "binding": {"doubts": ["Some of these results are doubtful; see the notes after them."], "value": {"quantity": "adsorption energy of the whole precursor, which is negative where it binds", "eV": {"r²SCAN+rVV10": -6.03, "optB88-vdW": -5.79, "rev-vdW-DF2": -5.61}, "agreement": "The slab's 3 methods with dispersion agree on the sign, and span 0.42 eV, or 7% of r²SCAN+rVV10's value."}, "held_by": "bonding of its Mo to the face's W and bonding of its Cl to the face's W", "shortest_distances_Å": {"its Cl to the face's W": 2.46, "its Mo to the face's W": 2.68}, "height_of_its_Mo_above_the_undisturbed_layer's_highest_heavy_atom_Å": -2.0, "bader_charge_of_the_bound_molecule_e": -1.89, "notes_on_the_results": {"doubts": ["The search moved inhibitors by up to 2.6 Å across the face, and the energies include that. No barrier to those moves was calculated, so the layer may block more than this shows."]}}, "reactions": [{"sort": "scission of its Mo–Cl bond", "equation": "MoCl₅ → MoCl₄* + Cl*", "outcome": "Its products lie above any top that was found, so it rises to them.", "doubts": ["Some of these results are doubtful; see the notes after them."], "values": [{"quantity": "reaction energy with all the products on the surface, from the layer and the gas apart", "eV": {"r²SCAN+rVV10": -5.61, "optB88-vdW": -5.33, "rev-vdW-DF2": -5.21}, "agreement": "The slab's 3 methods with dispersion agree on the sign, and span 0.40 eV, or 7% of r²SCAN+rVV10's value."}], "states": [{"state": "the products on the surface", "energy_eV": -5.61, "lengths_Å": {"Mo130–Cl133": 3.15, "Mo130–W69": 2.66, "Cl133–W64": 2.54}, "height_of_its_Mo_above_the_undisturbed_layer's_highest_heavy_atom_Å": -2.1, "bonded_neighbours_Å": {"W64": "Cl133 2.54, 10 W at 2.69 to 3.19, Mo130 2.94", "W69": "Cl134 2.55, Mo130 2.66, 10 W at 2.68 to 3.28", "Mo130": "Cl132 2.40, Cl131 2.40, Cl135 2.44, Cl134 2.45, W69 2.66, W65 2.79, W64 2.94, W70 3.17", "Cl133": "W64 2.54, W84 2.57"}, "bader_charges_e": {"W64": 0.25, "W69": 0.16, "Mo130": 1.05, "Cl133": -0.64}, "moments_muB": {"cell": 0.75, "W64": -0.02, "W69": -0.05, "Mo130": 0.78, "Cl133": 0.0}, "work_function_eV": 3.69, "dipole_e_Å": 1.11}], "positions_Å": {"the products on the surface": "W64 2.36 3.85 12.67; W65 2.04 6.59 12.69; W69 4.84 4.89 12.67; W70 4.54 7.63 12.75; W74 7.28 5.99 12.70; W82 -0.40 5.45 12.72; W84 2.50 1.12 12.67; Mo130 3.44 5.51 14.84; Cl131 3.30 4.91 17.16; Cl132 4.27 7.72 15.24; Cl133 2.44 2.52 14.82; Cl134 5.82 4.96 15.02; Cl135 1.11 6.22 15.01"}, "notes_on_the_results": {"doubts": ["The search moved inhibitors by up to 2.7 Å across the face, and the energies include that. No barrier to those moves was calculated, so the layer may block more than this shows."]}}, {"sort": "the reaction of a pose as DFT relaxed it", "equation": "MoCl₅ → its products* (Mo–Cl parted)", "outcome": "A pose that the learned potential had reached from the gas, with springs keeping the precursor whole, reacted as DFT relaxed it. No barrier before that pose was searched for.", "values": [{"quantity": "reaction energy with all the products on the surface, from the layer and the gas apart", "eV": {"r²SCAN+rVV10": -4.81, "optB88-vdW": -4.68, "rev-vdW-DF2": -4.52}, "agreement": "The slab's 3 methods with dispersion agree on the sign, and span 0.29 eV, or 6% of r²SCAN+rVV10's value."}], "states": [{"state": "the products on the surface", "energy_eV": -4.81, "height_of_its_Mo_above_the_undisturbed_layer's_highest_heavy_atom_Å": -1.8, "bonded_neighbours_Å": {"Mo130": "Cl134 2.37, Cl135 2.38, Cl131 2.45, Cl132 2.47, Cl133 2.74, W64 2.66, W65 2.92, W69 3.05"}, "bader_charges_e": {"Mo130": 1.16}, "moments_muB": {"cell": 0.77, "Mo130": 0.75}, "work_function_eV": 3.96, "dipole_e_Å": 0.9}]}], "not_searched": ["No further reaction was searched, since in the learned potential the precursor reacts freely with the face itself."], "note_on_the_rates": "The bound precursor hardly leaves at these temperatures, so its metal is taken up however slowly it then reacts.", "rates": {"celsius": [250, 400, 550], "gas_pressure_Pa": 10, "log10_collisions_with_a_site_per_second": [4.1, 4.1, 4.0], "the_whole_molecule": {"vibrations": "estimated", "entropy_of_adsorption_J_per_mol_K_at_400_C_and_1_bar": -188, "desorption": {"log10_prefactor_per_second_at_400_C": 17.7, "arrhenius_activation_energy_eV_at_400_C": {"r²SCAN+rVV10": 5.89, "rev-vdW-DF2": 5.47, "optB88-vdW": 5.65}, "log10_rate_constant_per_second": {"r²SCAN+rVV10": [-39.1, -26.4, -18.4], "rev-vdW-DF2": [-35.1, -23.3, -15.8], "optB88-vdW": [-36.8, -24.6, -16.9], "spread": [4.0, 3.1, 2.6]}}, "log10_share_of_sites_taken_if_it_did_not_react": {"r²SCAN+rVV10": [0.0, 0.0, 0.0], "rev-vdW-DF2": [0.0, 0.0, 0.0], "optB88-vdW": [0.0, 0.0, 0.0], "spread": [0.0, 0.0, 0.0]}}, "reactions": [{"equation": "MoCl₅ → MoCl₄* + Cl*", "note": "Its energy rises all the way to its products, with no transition state. By r²SCAN+rVV10 at 250 °C its product mostly falls back, so its rate rests on the assumed further step, and would be higher if that is quicker, as when its parts move apart on the metal or one of them desorbs.", "vibrations": "from the clean face and estimated", "log10_rate_of_first_reaching_its_product_per_site_per_second": {"r²SCAN+rVV10": [4.1, 4.1, 4.0], "rev-vdW-DF2": [4.1, 4.1, 4.0], "optB88-vdW": [4.1, 4.1, 4.0], "spread": [0.0, 0.0, 0.0]}, "log10_rate_per_site_per_second_if_it_were_the_only_reaction": {"r²SCAN+rVV10": [-4.1, -3.2, -2.6], "rev-vdW-DF2": [-3.9, -3.0, -2.5], "optB88-vdW": [-4.4, -3.4, -2.8], "spread": [0.5, 0.4, 0.3]}}, {"equation": "MoCl₅ → its products* (Mo–Cl parted)", "note": "No barrier was found on the path to its product. By r²SCAN+rVV10 at 250 °C its product mostly falls back, so its rate rests on the assumed further step, and would be higher if that is quicker.", "vibrations": "estimated", "log10_rate_per_site_per_second_if_it_were_the_only_reaction": {"r²SCAN+rVV10": [-11.8, -9.2, -7.5], "rev-vdW-DF2": [-10.5, -8.2, -6.7], "optB88-vdW": [-10.7, -8.3, -6.8], "spread": [1.3, 1.0, 0.8]}}]}}, "run_times": ["annealing of the layer with the learned potential PET-MAD and D3(BJ), 2 runs (129 to 144 atoms): 657 to 815 s each on 16 vCPUs (AMD EPYC).", "search for the precursor's poses on the layer with the learned potential PET-MAD and D3(BJ), 2 runs (135 to 150 atoms): 779 to 946 s each on 16 vCPUs (AMD EPYC).", "search for the precursor's reaction in the layer with the learned potential PET-MAD and D3(BJ), 2 runs (135 to 150 atoms): 3,141 to 4,576 s each on 16 vCPUs (AMD EPYC).", "r²SCAN+rVV10 relaxation of a molecule in the DFT code, with the learned potential PET-MAD choosing the steps (6 atoms): 102 s on 8 vCPUs (AMD EPYC).", "r²SCAN+rVV10 single point of a molecule in the DFT code, with a search for lower electronic states (6 atoms): 49 s on 8 vCPUs (AMD EPYC).", "r²SCAN+rVV10 relaxation, with the learned potential PET-MAD choosing the steps, 7 runs (135 to 150 atoms): 285 to 3,434 s each on 32 vCPUs (AMD EPYC, Intel Xeon).", "anneals by molecular dynamics, and relaxations with a learned potential, and not DFT, 4 runs (135 to 150 atoms): 198 to 246 s each on one shared H100.", "r²SCAN+rVV10 single point, with a search for lower electronic states, 7 runs (135 to 150 atoms): 261 to 1,738 s each on 32 vCPUs (AMD EPYC, Intel Xeon).", "r²SCAN+rVV10 relaxation, with the learned potential PET-MAD choosing the steps, 5 runs (129 to 144 atoms): 54 to 1,160 s each on 16 vCPUs (AMD EPYC, Intel Xeon).", "r²SCAN+rVV10 single point, with a search for lower electronic states, 2 runs (129 to 144 atoms): 738 to 1,271 s each on 16 vCPUs (AMD EPYC, Intel Xeon).", "r²SCAN+rVV10 held relaxation, with the learned potential PET-MAD choosing the steps, 2 runs (150 atoms): 732 to 1,114 s each on 32 vCPUs (AMD EPYC, Intel Xeon).", "rev-vdW-DF2 single point, with a search for lower electronic states, 4 runs (129 to 150 atoms): 654 to 2,189 s each on 16 vCPUs (AMD EPYC, Intel Xeon).", "optB88-vdW single point, with a search for lower electronic states, 4 runs (129 to 150 atoms): 489 to 2,186 s each on 16 vCPUs (AMD EPYC, Intel Xeon).", "rev-vdW-DF2 single point of a molecule in the DFT code, with a search for lower electronic states (6 atoms): 35 s on 8 vCPUs (AMD EPYC).", "optB88-vdW single point of a molecule in the DFT code, with a search for lower electronic states (6 atoms): 52 s on 8 vCPUs (AMD EPYC).", "rev-vdW-DF2 single point, with a search for lower electronic states, 5 runs (135 to 150 atoms): 199 to 737 s each on 32 vCPUs (AMD EPYC, Intel Xeon).", "optB88-vdW single point, with a search for lower electronic states, 5 runs (135 to 150 atoms): 203 to 454 s each on 32 vCPUs (AMD EPYC, Intel Xeon).", "r²SCAN+rVV10 search for a saddle in the DFT code, with the learned potential PET-MAD choosing the steps, 2 runs (135 atoms): 1,105 to 1,120 s each on 32 vCPUs (AMD EPYC)."]}